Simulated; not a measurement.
{"formula": "AgPtF6", "space_group": "P-1", "property": "dielectric response", "method": {"name": "r²SCAN finite displacements for the vibrations and the Born charges, by forces and Berry phases, and HSE06 perturbation theory for the electronic permittivity, at 0 K, in its magnetic order", "program": "dft", "known_error": "In our tests of this method on magnetic insulators in which HSE06 gave a value, most of them with a U, the electronic permittivity was typically 5% from the measured one (12 crystals, whose mean errors reached 10%), and the static one typically 7% (15, many measured at room temperature, whose mean errors reached 21%), but no tested crystal had a moment on a 4d or 5d metal."}, "notes": ["Perturbation theory here doesn't take r²SCAN with spin, so the electronic permittivity is HSE06's, on the same structure.", "The indices and the reflectance, at normal incidence, hold well below the gap and above the vibrations, and the polarisability is by Clausius and Mossotti's relation. A single permittivity is a mean over directions, and the single index and the reflectance follow from the mean electronic permittivity. The principal indices are listed lowest first, and the birefringence is their spread.", "Tensors have x along a and y in the plane of a and b, and a Born tensor is that of the atom at its site's listed position, with a row for each direction of the field. An element's sites are numbered in the structure's order.", "The listed frequencies are harmonic, at Γ and transverse, with each degenerate set given once. Stability away from Γ wasn't calculated.", "The remaining notes are on the crystal's structure and ground state.", "The ground state's two gaps alone don't show whether spin–orbit coupling has inverted the bands.", "r²SCAN can choose the wrong magnetic order, or give one to a crystal that really has none."], "caution": "Some of these results are doubtful; see the notes after them.", "values": {"static_permittivity": 6.47, "electronic_permittivity": 3.7, "ionic_permittivity": 2.77, "refractive_index": 1.92, "principal_refractive_indices": [1.809, 1.915, 2.037], "birefringence": 0.228, "reflectance_below_the_gap": 0.1, "electronic_polarisability_Å3_per_formula_unit": 12.3, "static_permittivity_tensor": [[6.37, 0.39, 0.01], [0.39, 5.9, 0.08], [0.01, 0.08, 7.13]], "electronic_permittivity_tensor": [[3.53, 0.21, 0.08], [0.21, 3.44, 0.08], [0.08, 0.08, 4.12]], "born_charges_e": [{"site": "Ag1", "mean": 2.78, "tensor": [[2.17, 0.6, -0.22], [0.28, 2.96, 0.64], [0.22, -0.4, 3.2]]}, {"site": "Ag2", "mean": 2.74, "tensor": [[3.08, 0.27, 0.22], [-0.01, 1.97, -0.52], [-0.05, 0.58, 3.18]]}, {"site": "Pt", "mean": 2.47, "tensor": [[2.65, -1.43, -0.06], [0.9, 2.53, -0.05], [-0.23, -0.15, 2.24]]}, {"site": "F1", "mean": -0.9, "tensor": [[-1.5, 0.04, -0.83], [-0.49, -0.48, -0.53], [-0.62, -0.05, -0.73]]}, {"site": "F2", "mean": -0.66, "tensor": [[-0.62, 0.41, 0.37], [0.32, -0.82, -0.32], [0.39, -0.3, -0.53]]}, {"site": "F3", "mean": -1.06, "tensor": [[-0.47, -0.08, -0.03], [-0.74, -1.67, 1.15], [0.6, 0.82, -1.03]]}, {"site": "F4", "mean": -0.7, "tensor": [[-0.46, -0.32, 0.36], [-0.22, -0.8, 0.29], [0.37, 0.65, -0.83]]}, {"site": "F5", "mean": -1.03, "tensor": [[-0.92, 0.98, 0.89], [0.39, -0.97, -0.56], [0.58, -1.17, -1.2]]}, {"site": "F6", "mean": -0.89, "tensor": [[-1.31, -0.03, -0.69], [-0.29, -0.25, -0.04], [-1.19, 0.11, -1.11]]}], "infrared_active_frequencies_cm-1": [69, 75, 95, 113, 117, 141, 147, 151, 176, 214, 216, 240, 243, 250, 288, 340, 352, 357, 549, 557, 563, 576, 589, 597], "permittivity_that_each_adds": [0.04, 0.01, 0.22, 0.37, 0.13, 0.27, 0.38, 0.55, 0.01, 0.0, 0.0, 0.0, 0.0, 0.02, 0.01, 0.02, 0.03, 0.01, 0.05, 0.09, 0.22, 0.03, 0.15, 0.15], "other_optical_frequencies_cm-1": [36, 62, 94, 108, 112, 171, 216, 222, 229, 231, 236, 253, 302, 307, 315, 517, 521, 540, 557, 595, 613], "highest_polar_longitudinal_frequency_cm-1": 643}, "structure": {"cell": {"a": 5.009, "b": 5.062, "c": 10.194, "alpha": 77.09, "beta": 77.55, "gamma": 60.73}, "sites": [["Ag", "1a", 0, 0, 0], ["Ag", "1h", 0.5, 0.5, 0.5], ["Pt", "2i", 0.2013, 0.2867, 0.2497], ["F", "2i", 0.0796, 0.6653, 0.8677], ["F", "2i", 0.1356, 0.4332, 0.634], ["F", "2i", 0.1516, 0.9529, 0.3623], ["F", "2i", 0.2659, 0.6228, 0.1367], ["F", "2i", 0.4669, 0.9833, 0.8657], ["F", "2i", 0.49, 0.2275, 0.3667]], "relaxed_in": "r²SCAN", "starting_structure": "a calculated one from the Materials Cloud three-dimensional crystals database, as copied in the data set Massive Atomic Diversity"}, "ground_state": {"method": "r²SCAN", "program": "dft", "energy_above_hull_meV_per_atom": 0, "magnetic_order": "ferromagnetic"}, "notes_on_the_results": {"notes": ["Of the 2.77 that the ions add to the mean permittivity, 0.55 comes from the vibration at 151 cm⁻¹ (kinetic energy 57% Ag, 33% F and 10% Pt), 0.38 from that at 147 cm⁻¹ (55% Ag, 33% F and 12% Pt) and 0.37 from that at 113 cm⁻¹ (55% Ag, 34% F and 10% Pt). The lowest vibration that adds 0.1 or more is at 95 cm⁻¹ (64% Ag and 34% F), and adds 0.22. The polar vibrations' mean frequency, weighted by what each adds and taken over inverse squares, is 150 cm⁻¹. That leaves out those under 95 cm⁻¹, which together add only 0.05.", "The lowest optical vibration's kinetic energy is 63% Pt and 37% F, and the highest one's 89% F and 11% Pt.", "Spin–orbit coupling may invert the bands, and these values, which leave it out, could then be far off.", "Where the gap without exact exchange is narrow or closed, as it is here, HSE06's electronic permittivity can be far off.", "The structure's symmetry forbids piezoelectricity.", "A comparison in PBEsol, with a U of 5 eV on Ag, on the crystal relaxed again, gave no result. In PBEsol+U the crystal has no gap, so it screens a steady field completely. That relaxation, and any run in PBEsol with phonons or Berry phases, count in this record's times, but not in its values.", "The remaining notes are on the crystal's structure and ground state.", "Without a U, the gap in r²SCAN of a compound with moments on an open d shell can be several times too narrow."]}, "run_times": {"this_property": ["r²SCAN finite-difference Γ-point phonons with their ground state (16 atoms, 192 k-points, spin-polarised): 25 min on 16 vCPUs (AMD EPYC).", "r²SCAN single point with Berry-phase polarisation, 49 runs (16 atoms, 256 k-points, spin-polarised): 2.3 to 4.9 min each on 16 vCPUs, summing to 2.4 h.", "HSE06 single point (16 atoms, 60 k-points, spin-polarised): 73 s on 16 vCPUs (AMD EPYC).", "HSE06 DFPT permittivity and Born charges with their ground state (16 atoms, 60 k-points, spin-polarised): 38 min on 32 vCPUs (AMD EPYC).", "PBEsol+U single point, 2 runs (16 atoms, 60 k-points, spin-polarised): 23 to 25 s each on 4 vCPUs (AMD EPYC).", "PBEsol+U single point (8 atoms, 840 k-points, spin-polarised): 31 s on 16 vCPUs (AMD EPYC).", "PBEsol+U search for the lowest filling of the orbitals (16 atoms, 12 k-points, spin-polarised, light settings): 70 s on 4 vCPUs (AMD EPYC).", "PBEsol+U relaxation, 3 runs (16 atoms, spin-polarised): from 32 s (96 k-points, 9 steps) to 59 s (400 k-points, 2 steps) on 16 vCPUs (AMD EPYC), summing to 2.4 min.", "PBEsol+U single point with band energies, 3 runs (8 atoms, 840 k-points, spin-polarised): from 23 s (bands at 52 k-points) to 29 s (bands at 532 k-points) on 16 vCPUs (AMD EPYC), summing to 78 s.", "Together these used 66 vCPU-hours."]}}